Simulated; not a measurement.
{"formula": "Ba5Si2N6", "space_group": "C2/c", "property": "refractive index and optical absorption", "method": {"name": "r²SCAN by independent particles, moved to HSE06's gap, without excitons, local fields, phonons or spin–orbit coupling", "program": "dft", "known_error": "In our tests on 54 crystals with direct gaps over 1.2 eV, it missed the refractive index measured below the gap by 3% on average, while Abbe numbers were about a quarter too high, and absorption near the edge was often only half the measured."}, "notes": ["The onsets share the error of HSE06's gap. In our tests on 150 semiconductors to which it gave 1 to 4 eV, HSE06 missed the measured gap by 0.3 eV on average, and was up to about 1 eV too narrow in ionic ones.", "The remaining notes are on the crystal's structure and ground state.", "The gap in r²SCAN is typically 20 to 30% too narrow, by our tests."], "caution": "Some of these results are doubtful; see the notes after them.", "structure": {"cell": {"a": 10.442, "b": 6.894, "c": 14.127, "beta": 100.12}, "sites": [["Ba", "4e", 0, 0.1039, 0.25], ["Ba", "8f", 0.057, 0.2348, 0.9929], ["Ba", "8f", 0.1556, 0.4372, 0.7114], ["Si", "8f", 0.226, 0.3561, 0.4268], ["N", "8f", 0.0711, 0.4342, 0.3755], ["N", "8f", 0.1549, 0.0708, 0.6408], ["N", "8f", 0.2244, 0.0926, 0.4475]], "relaxed_in": "r²SCAN", "starting_structure": "a calculated one from the Alexandria database"}, "values": {"refractive_index_at_long_wavelengths": 2.37, "electronic_permittivity": 5.6, "refractive_index_at_589_nm": 2.57, "refractive_index_at_589_nm_by_polarisation": {"nearly perpendicular to the ab plane": 2.54, "at 4° from a": 2.57, "along b": 2.61}, "birefringence_at_long_wavelengths": 0.04, "birefringence_at_589_nm": 0.062, "abbe_number": null, "onset_of_direct_absorption_at_1_per_μm_eV": 2.48, "onset_above_band_gap_eV": 0.49, "onset_of_direct_absorption_at_10_per_μm_eV": 2.87, "direct_absorption_at_589_nm_per_μm": 0.028, "efficiency_of_an_ideal_solar_cell_0.5_μm_thick_by_direct_absorption_percent": 11.7}, "ground_state": {"method": "r²SCAN", "program": "dft", "energy_above_hull_meV_per_atom": 7, "magnetic_order": "none"}, "notes_on_the_results": {"notes": ["Every transition is moved up by 0.63 eV, which makes the least direct gap 1.99 eV, as in HSE06. That is also its band gap.", "The transition across r²SCAN's least direct gap, at Γ, is forbidden or nearly so: its Kane energy 2|p|²/m is under 0.01 eV. The first transition at that point whose mean Kane energy is 1 eV or more lies 1.82 eV higher.", "Direct absorption that is under 1 per μm, but can still matter in a thick piece, begins at the least direct gap of 1.99 eV.", "Some polarisation reaches 1 per μm at 2.35 eV, and at 2.62 eV all of them do, a spread of 0.27 eV. The first polarisation lies along b and the last at 26° from c, 90° apart.", "Up to 9 eV, the mean ε₂, smoothed by 0.1 eV, has peaks of 5.0 at 5.2 eV and 5.3 at 7.2 eV.", "Light of 589 nm lies above the direct gap, so the index there is the real part of a complex one, which we haven't tested and which can change fast with the wavelength. The mean index rises by 0.2516 from 656 to 486 nm, for an Abbe number of 6.3, which doesn't count, since the crystal absorbs at or near those wavelengths.", "Sunlight (AM1.5G) offers 14.9 mA/cm² above the band gap of 1.99 eV, of which a film 500 nm thick on a mirror, with no reflection at its front, absorbs 7.6. With only the radiative loss of a perfect absorber with that gap, a film's efficiency would be 11.7%.", "The remaining notes are on the crystal's structure and ground state.", "Another structure of this formula, a measured one (COD 1005021) in space group P2_12_12_1, lies 6 meV per atom below the crystal."]}, "run_times": {"this_property": ["HSE06 single point with band energies (26 atoms, 36 k-points, bands at 3 k-points): 38 s on 32 vCPUs (Intel Xeon).", "r²SCAN single point with independent-particle optics (26 atoms, 36 k-points, 235 bands, k·p interpolation between the k-points): 3.5 min on 4 vCPUs (Intel Xeon).", "r²SCAN single point with independent-particle optics (26 atoms, 36 k-points, 1 k-point for the optics, 86 empty bands): 1.9 min on 4 vCPUs (Intel Xeon).", "Together these used 42 vCPU-minutes."]}}